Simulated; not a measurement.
{"formula": "NaCeO(PO4)", "space_group": "C2/c", "property": "effective masses", "method": {"name": "r²SCAN without spin–orbit coupling or phonons, as the bare bands' conductivity masses, averaged over each edge's carriers at 300 K", "program": "The DFT code and BoltzTraP2 26.3.1"}, "notes": ["A carrier's mass is the harmonic mean over directions.", "The distance to the next band is the least at one k-point, among the states within 0.1 eV of the edge.", "Values are capped at 50 mₑ. A heavier mass is only rough, and the interpolation's noise can make it far too light.", "Coordinates of k are in the reciprocal axes of the conventional cell.", "The remaining notes are on the crystal's structure and ground state.", "The gap in r²SCAN is typically 20 to 30% too narrow, by our tests."], "caution": "Some of these results are doubtful; see the notes after them.", "values": {"electron_mass_mₑ": "over 50", "electron_masses_by_direction_mₑ": {"along c": "over 50", "normal to the bc plane": "over 50", "along b": "over 50"}, "electron_density_of_states_mass_mₑ": "over 50", "conduction_bottom_at": "Γ", "distance_to_the_next_conduction_band_eV": 0.0, "hole_mass_mₑ": 2.7, "hole_masses_by_direction_mₑ": {"along c": 1.0, "normal to the bc plane": 15, "along b": 21}, "hole_density_of_states_mass_mₑ": 7.3, "effective_density_of_valence_states_at_300_K_per_cm3": 4.9e+20, "valence_top_at": "near k = (0.45, 0.05, 0.02)", "distance_to_the_next_valence_band_eV": 0.21}, "structure": {"cell": {"a": 7.143, "b": 9.067, "c": 7.771, "beta": 112.97}, "sites": [["Na", "4e", 0, 0.3386, 0.25], ["Ce", "4a", 0, 0, 0], ["P", "4e", 0, 0.6715, 0.25], ["O", "4e", 0, 0.0879, 0.25], ["O", "8f", 0.0964, 0.2299, 0.6442], ["O", "8f", 0.1609, 0.4306, 0.89]], "relaxed_in": "r²SCAN", "starting_structure": "a calculated one from the Alexandria database"}, "ground_state": {"method": "r²SCAN", "program": "dft", "energy_above_hull_meV_per_atom": 43, "magnetic_order": "none"}, "notes_on_the_results": {"notes": ["The conduction band comes within 0.02 eV of its bottom at a point near k = (0.45, 0.05, 0.02) too.", "Electrons, whose edge lies at Γ: 150 mₑ along c, 1400 normal to the bc plane and 1800 along b, with a harmonic mean of 370. Their band comes within 0.02 eV of that edge at a point near k = (0.45, 0.05, 0.02), where the gap counts as direct. Their density-of-states mass, with all bands and valleys, is 52 mₑ. At the edge's own wavevector, the next band lies 0.03 eV higher. Among the states within 0.1 eV of the edge, that vertical distance falls to zero.", "With spin–orbit coupling the conduction bottom is at a point near k = (0.47, 0, 0.02), so the electrons' masses may differ from these.", "The gap of these bands, 2.30 eV, is well under HSE06's with spin–orbit coupling, 3.90, so their edges may be other states than the real ones, or have other shapes.", "The conduction band may be cerium's 4f, which r²SCAN misplaces.", "A check of the slopes at some points suggests that the interpolation makes the electrons about 10% too heavy."], "on_the_method": {"known_error": "We have no test on bands as narrow as its electrons', whose masses depend strongly on the functional, and whose real carriers often hop as small polarons."}}, "run_times": {"this_property": ["r²SCAN single point with band energies, 5 runs (16 atoms, 45 k-points): from 9 s (bands at 267 k-points) to 20 s (bands at 293 k-points) on 16 vCPUs (Intel Xeon), summing to 75 s.", "r²SCAN single point with band energies (16 atoms, 45 k-points, bands at 2 k-points): 11 s on 4 vCPUs (Intel Xeon).", "BoltzTraP2, band interpolation and Boltzmann transport (16 atoms, 16 bands, 600 irreducible k-points): 7 s on 4 vCPUs (AMD EPYC).", "Together these used 21 vCPU-minutes."]}}